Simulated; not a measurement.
{"formula": "CaTi4(PO4)6", "space_group": "R-3", "property": "Seebeck coefficient against doping and temperature", "of": {"carriers": "electrons"}, "method": {"name": "Boltzmann equation at a constant relaxation time, on HSE06's bands with spin–orbit coupling, as our own script fitted them to its levels and r²SCAN's", "program": "The DFT code and BoltzTraP2 26.3.1", "known_error": "In our only tests with gaps over 1 eV in r²SCAN, on three oxides and TiCoSb, whose gaps reach 2.2 eV, it fell short of all 14 measured coefficients, typically by a third."}, "notes": ["BoltzTraP2 interpolated the bands from 18 k-points that symmetry leaves distinct, and misses further points near the edges by about 4 meV.", "Each mass is that of one parabolic band with as many electrons and the same conductivity or Seebeck coefficient.", "The values without an axis are for grains of all orientations side by side.", "While one sign of carrier conducts, the coefficient depends on how the relaxation time changes with energy, and not on its length. The second set of values has scattering in proportion to the density of states, which in doped crystals missed measurements by more, nearly always falling short, and sometimes had the wrong sign.", "Doping only moves the Fermi level in the static crystal's bands, which is crude at 10²¹ per cm³. Phonon drag and polarons are left out, and whether the crystal can be so doped or so heated isn't calculated.", "The remaining notes are on the crystal's structure and ground state.", "In a wide-gap oxide of Ti, V, Nb, Ta, Mo or W, the gap in r²SCAN is typically 0 to 15% below the measured edge of absorption, by our tests."], "caution": "Some of these results are doubtful; see the notes after them.", "structure": {"cell": {"a": 8.402, "c": 22.045}, "sites": [["Ca", "3a", 0, 0, 0], ["Ti", "6c", 0, 0, 0.1479], ["Ti", "6c", 0, 0, 0.3583], ["P", "18f", 0.0055, 0.2873, 0.7477], ["O", "18f", 0.0015, 0.812, 0.1929], ["O", "18f", -0.0089, 0.8171, 0.9135], ["O", "18f", 0.0666, 0.2134, 0.6949], ["O", "18f", 0.0672, 0.2165, 0.4047]], "relaxed_in": "r²SCAN", "starting_structure": "a calculated one from the Materials Project"}, "values": {"net_doping_per_cm3": [1e+18, 1e+19, 1e+20, 1e+21], "seebeck_coefficient_microvolt_per_K": {"300 K": [-796, -597, -399, -197], "600 K": [-844, -646, -448, -249], "900 K": [-877, -678, -480, -282]}, "seebeck_coefficient_with_scattering_by_density_of_states_microvolt_per_K": {"300 K": [-812, -613, -415, -218], "600 K": [-863, -665, -467, -268], "900 K": [-893, -695, -496, -298]}, "seebeck_coefficient_by_axis_microvolt_per_K": {"a": {"300 K": [-821, -623, -424, -223], "600 K": [-871, -673, -474, -276], "900 K": [-899, -701, -502, -304]}, "c": {"300 K": [-783, -584, -386, -182], "600 K": [-826, -627, -429, -229], "900 K": [-857, -659, -460, -262]}}, "conductivity_over_relaxation_time_1e18_per_ohm_m_s": {"300 K": [0.00096, 0.0096, 0.096, 0.87], "600 K": [0.00059, 0.0059, 0.058, 0.55], "900 K": [0.00045, 0.0045, 0.045, 0.43]}, "conductivity_over_relaxation_time_by_axis_1e18_per_ohm_m_s": {"a": {"300 K": [0.00048, 0.0048, 0.048, 0.46], "600 K": [0.00037, 0.0037, 0.036, 0.35], "900 K": [0.00031, 0.0031, 0.031, 0.31]}, "c": {"300 K": [0.0019, 0.019, 0.19, 1.7], "600 K": [0.001, 0.01, 0.1, 0.95], "900 K": [0.00072, 0.0072, 0.072, 0.68]}}, "fermi_level_above_the_conduction_band_bottom_eV": {"300 K": [-0.21, -0.15, -0.09, -0.02], "600 K": [-0.45, -0.33, -0.21, -0.08], "900 K": [-0.7, -0.52, -0.34, -0.15]}, "conductivity_mass_in_electron_masses": {"300 K": [29, 29, 30, 32], "600 K": [48, 48, 48, 51], "900 K": [63, 63, 63, 65]}, "seebeck_mass_in_electron_masses": {"300 K": [10, 10, 10, 9.3], "600 K": [7.6, 7.6, 7.5, 7.2], "900 K": [6.5, 6.5, 6.5, 6.3]}, "highest_power_factor_over_relaxation_time_1e10_W_per_m_K2_s": {"300 K": 3.4, "600 K": 3.4, "900 K": 3.4}, "doping_at_that_power_factor_per_cm3": {"300 K": 1e+21, "600 K": 1e+21, "900 K": 1e+21}, "seebeck_coefficient_at_that_power_factor_microvolt_per_K": {"300 K": -200, "600 K": -249, "900 K": -282}, "gap_of_these_bands_eV": 4.64}, "ground_state": {"method": "r²SCAN", "program": "dft", "energy_above_hull_meV_per_atom": 0, "magnetic_order": "none"}, "notes_on_the_results": {"notes": ["The electrons are so heavy that they may hop rather than move in bands, which the calculation assumes.", "The bands are r²SCAN's, corrected by a fit to HSE06's own levels at 20 k-points. Near the edges the fit misses a point that is left out of it by about 3 meV, on average.", "The bands have a gap of 4.64 eV, against a gap of 3.34 eV in r²SCAN with spin–orbit coupling.", "Within 0.3 eV of their bottom, the conduction bands have minima at the zone-boundary point k = (0, 0.5, 1) (one valley), at the zone-boundary point k = (0, 0.5, 1) (one valley, 0.02 eV higher), at Γ (one valley, 0.09 eV higher), at the zone-boundary point k = (0, 0.5, 1) (3 valleys, 0.09 eV higher) and further off at other points. Here k is in the reciprocal axes of the conventional cell. Valleys with a barrier of under 15 meV between them count as one.", "The highest power factor is sought among the dopings of 10¹⁷ to 10²¹ per cm³ that give the coefficient the carriers' own sign, and leave the Fermi level within 0.5 eV of the gap. At 600 and 900 K it is still rising at one of those limits."]}, "run_times": {"this_property": ["r²SCAN+SOC single point with band energies, 3 runs (35 atoms, 25 k-points): from 13 s (bands at 4 k-points) to 46 s (bands at 36 k-points) on 16 vCPUs (AMD EPYC), summing to 91 s.", "Gaussian-process model of a hybrid's correction to the bands, 2 runs: 1 s each on 4 vCPUs (AMD EPYC).", "HSE06+SOC single point with band energies, 2 runs (35 atoms, 2×2×2 k-mesh, bands at 8 k-points, light settings): 2.4 to 2.5 min each on 32 vCPUs (AMD EPYC).", "BoltzTraP2, band interpolation and Boltzmann transport (35 atoms, 28 bands, 18 irreducible k-points): 7 s on 4 vCPUs (AMD EPYC).", "BoltzTraP2, band interpolation and search for valleys (35 atoms, 28 bands, 18 irreducible k-points): 2 s on 4 vCPUs (AMD EPYC).", "Together these used 3.1 vCPU-hours."]}}